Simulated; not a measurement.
{"formula": "BaPt5Sn3", "space_group": "Cmcm", "property": "optical response and colour of a metal", "method": {"name": "r²SCAN", "program": "dft", "known_error": "In our tests on 21 metals, its reflectance near 633 nm missed the measured one by 4 percentage points in the median, but by 19 to 28 in copper, TiN and AuAl₂, and in an earlier test by 38 in VN."}, "notes": ["The spectrum is that of independent particles, without local fields or spin–orbit coupling. The free electrons' damping isn't calculated, but taken as 0.1 eV. The transitions between bands are smeared by 0.1 eV, and their lifetimes, which would smooth peaks and dips, are left out.", "A reflectance is a flat surface's at normal incidence, and the colour is that of its mirror reflection in daylight. They and ε are means over polarisations. The film is free-standing and has that mean ε, and the sunlight is AM1.5G. The sphere is far smaller than the wavelength, and a value for a range is a mean over photon energy.", "The lowest plasmon is taken as the first energy at which ε₁ rises through zero with an ε₂ under 2, or under 5 if that zero is sharp. The strongest peak of energy loss can lie far higher. Over 8 eV ε₁ often grazes zero, so the plasmon can be many eV wide, and another zero could have counted. Its energy hasn't been tested against measurement."], "values": {"unscreened_plasma_energy_of_free_electrons_eV": 3.1, "least_unscreened_plasma_energy_over_polarisations_eV": 2.49, "polarisation_of_plasmon_and_onset": "along a", "lowest_plasmon_eV": 11.85, "interband_onset_eV": null, "reflectance_percent": {"450 nm": 49, "550 nm": 54, "633 nm": 54, "650 nm": 54}, "permittivity_at_633_nm": {"ε1": -2.7, "ε2": 17}, "interband_ε2": {"0.5 eV": 70, "0.75 eV": 52, "1 eV": 35, "1.25 eV": 27, "1.5 eV": 23, "2 eV": 16, "3 eV": 9.1, "5 eV": 6.3}, "plasmonic_quality_−ε1/ε2_at_633_nm": 0.16, "colour_CIELAB": {"L*": 78, "a*": -1, "b*": 5, "C*": 5}, "sunlight_absorbed_by_an_opaque_piece_percent": 42, "daylight_through_a_10_nm_film_percent": 29, "width_of_hyperbolic_range_eV": 0.0, "absorption_of_a_small_sphere_in_water_um2_per_um3": {"400 to 700 nm": 21, "700 to 1350 nm": 5.8}, "mean_interband_ε2_from_800_to_2500_nm": 39}, "structure": {"cell": {"a": 4.208, "b": 13.735, "c": 13.549}, "sites": [["Ba", "4c", 0, 0.1709, 0.25], ["Pt", "4a", 0, 0, 0], ["Pt", "8f", 0, 0.1903, 0.5787], ["Pt", "8f", 0, 0.4685, 0.1459], ["Sn", "4c", 0, 0.9028, 0.25], ["Sn", "8f", 0, 0.3726, 0.5322]], "relaxed_in": "r²SCAN", "starting_structure": "a calculated one from the Alexandria database"}, "ground_state": {"method": "r²SCAN", "program": "dft", "energy_above_hull_meV_per_atom": 44, "magnetic_order": "none"}, "notes_on_the_results": {"notes": ["The free electrons' plasma energy is 3.10 eV (3.7 along a, 2.5 along b and 3.0 along c). The plasmon is given for light polarised along a, where the crystal conducts best. That polarisation's ε₁ first rises through zero at 3.88 eV, but with an ε₂ of 6.8 that is too damped to count as a plasmon. The lowest zero that is sharp, or has little loss, is the plasmon at 11.85 eV.", "For light polarised along a, the ε₂ of the transitions between bands is already over 1 at 0.3 eV, the lowest energy that is looked at, so no onset is given. A clear window, in which it stays under 1 just above the plasmon, is looked for only where the plasmon lies under 5 eV.", "At 633 nm, depending on the polarisation, it reflects 59% along a, 51% along b and 51% along c, a contrast of 8 points.", "The absorption of a small sphere of it in water has no strong, clear peak between 0.5 and 5 eV, but rises to 60 μm² per μm³ by 5 eV. The sphere's plasmon needs ε₁ near −3.5 and a small ε₂.", "From 6.84 eV to 8 eV, the highest that is looked at, ε₁ is negative for one polarisation and positive for another, and that is the widest of several such stretches. But to count as hyperbolic it has to be larger in size than ε₂ in both, and no such range is 0.05 eV wide. Within that stretch it comes nearest at 7.40 eV, where ε is 0.35 + 4.5i along a, −0.63 + 5.5i along b and 0.28 + 5.2i along c."]}, "run_times": {"this_property": ["r²SCAN single point with independent-particle optics (18 atoms, 180 k-points, 90-point k-mesh for the optics, 315 bands, k·p interpolation between the k-points): 2.1 min on 16 vCPUs (Intel Xeon)."]}}